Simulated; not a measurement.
{"formula": "C6H10O5", "space_group": "P2_1", "property": "relaxed structure and formation energy", "method": {"name": "r²SCAN+rVV10", "program": "dft", "known_error": "On molecular and organic crystals with hydrogen in our tests, none with a Hubbard U, it put 14 formation energies 0.1 eV per atom below their measured enthalpies, and made volumes 5% too small, on average. Its competing phases and elements may have used any of our builds. Put on one zero, their energies agreed within 0.13 meV per atom in nine of ten, but about one magnetic run in fifty ended in another state."}, "notes": ["The hull is built from a list of measured and predicted phases of these elements, in the same method. Most of those were relaxed by a learned potential and then loosely by DFT, which in a few left the potential's cell as it was.", "The formation energy leaves out zero-point energy, which matters with so much hydrogen.", "The cohesive energy is relative to free atoms, and not to free molecules.", "An organic compound can lie far above the hull and still keep, since its bonds change only over high barriers.", "The groups are judged by their atoms' distances, and leave out bonds to metals.", "A label such as C1 counts that element's sites, in the structure's order.", "The formation energy is relative to graphite, H₂ molecules and O₂ molecules.", "In a crystal of molecules, the gap in r²SCAN+rVV10 was typically 35 to 45% narrower than by G₀W₀ in our tests."], "values": {"formation_energy_eV_per_atom": -0.56, "energy_above_hull_meV_per_atom": 202, "cohesive_energy_eV_per_atom": 4.55, "band_gap_eV": 5.06, "gap_is_direct": false, "least_direct_gap_eV": 5.14, "density_g_per_cm3": 1.6, "volume_Å3_per_atom": 8.0, "magnetic_order": "none", "covalent_groups_of_non_metals_per_formula_unit": {"C6H10O5": 1}, "dimensions_of_bonding": 0, "is_polar": true, "nearest_neighbours_Å": {"H–O": 0.98, "C–H": 1.09, "C–O": 1.2}, "neighbours": {"C1": "1 H at 1.09 Å, 1 O at 1.47 Å and 2 C at 1.50 and 1.52 Å", "C2": "2 H at 1.09 Å (109° apart) and 2 C at 1.52 Å (C–C–C 103°)", "C3 and C6": "2 H at 1.09 to 1.10 Å (108 to 109° apart), 1 O at 1.42 Å and 1 C at 1.50 to 1.52 Å (O–C–C 112°)", "C4": "1 O at 1.43 Å and 3 C (2 at 1.52 and 1 at 1.54 Å)", "C5": "2 O at 1.20 and 1.34 Å (123° apart) and 1 C at 1.54 Å", "H1, H2, H3, H5, H6, H8 and H10": "1 C at 1.09 to 1.10 Å", "H4, H7 and H9": "1 O at 0.98 to 1.00 Å, facing 1 O at 1.67 to 1.73 Å (O–H···O 168 to 176°)", "O1, O2 and O5": "1 H at 0.98 to 1.00 Å and 1 C at 1.42 to 1.43 Å", "O3": "2 C at 1.34 and 1.47 Å (110° apart)", "O4": "1 C at 1.20 Å"}, "lowest_mixture_of_other_formulas": [{"formula": "H2O", "space_group": "R-3", "share_of_atoms": 0.714, "formation_energy_eV_per_atom": -1.067, "structure_is_from": "the Materials Project"}, {"formula": "C", "share_of_atoms": 0.286}], "energy_above_that_mixture_meV_per_atom": 202}, "structure": {"cell": {"a": 6.112, "b": 8.651, "c": 6.364, "beta": 92.49}, "sites": [["C", "2a", 0.01, 0, 0.4472], ["C", "2a", 0.0343, 0.6029, 0.7429], ["C", "2a", 0.1221, 0.0793, 0.6324], ["C", "2a", 0.2382, 0.5323, 0.8475], ["C", "2a", 0.3502, 0.4587, 0.6602], ["C", "2a", 0.3881, 0.6431, 0.9717], ["H", "2a", 0.0199, 0.1743, 0.6865], ["H", "2a", 0.0704, 0.7201, 0.691], ["H", "2a", 0.1036, 0.107, 0.1544], ["H", "2a", 0.0365, 0.9494, 0.8714], ["H", "2a", 0.1025, 0.8973, 0.407], ["H", "2a", 0.276, 0.1279, 0.5813], ["H", "2a", 0.305, 0.3552, 0.0447], ["H", "2a", 0.2961, 0.6978, 0.0957], ["H", "2a", 0.3716, 0.8348, 0.8045], ["H", "2a", 0.4766, 0.0775, 0.9549], ["O", "2a", 0.1723, 0.976, 0.8009], ["O", "2a", 0.1739, 0.4073, 0.9787], ["O", "2a", 0.2071, 0.4472, 0.4945], ["O", "2a", 0.4658, 0.9092, 0.342], ["O", "2a", 0.4827, 0.7554, 0.8397]], "relaxed_in": "r²SCAN+rVV10", "before_relaxation": {"source": "a measured one from the Crystallography Open Database", "space_group": "P2_1", "cell": {"a": 6.184, "b": 8.932, "c": 6.566, "beta": 94.09}, "sites": [["C", "2a", 0.0072, 0, 0.4425], ["C", "2a", 0.0351, 0.6005, 0.7418], ["C", "2a", 0.116, 0.0757, 0.6273], ["C", "2a", 0.2409, 0.5356, 0.849], ["C", "2a", 0.3503, 0.4624, 0.6718], ["C", "2a", 0.3871, 0.6449, 0.9705], ["H", "2a", 0.017, 0.1577, 0.665], ["H", "2a", 0.064, 0.6957, 0.699], ["H", "2a", 0.074, 0.1077, 0.158], ["H", "2a", 0.075, 0.9667, 0.853], ["H", "2a", 0.082, 0.9147, 0.406], ["H", "2a", 0.252, 0.1207, 0.586], ["H", "2a", 0.276, 0.3767, 0.032], ["H", "2a", 0.298, 0.6917, 0.081], ["H", "2a", 0.4, 0.8027, 0.83], ["H", "2a", 0.489, 0.0937, 0.963], ["O", "2a", 0.1636, 0.9754, 0.7909], ["O", "2a", 0.1779, 0.417, 0.9798], ["O", "2a", 0.2086, 0.4487, 0.5084], ["O", "2a", 0.4669, 0.9163, 0.3264], ["O", "2a", 0.4765, 0.7549, 0.8427]]}}, "measured": ["Measured at 293 K: a = 6.184 Å, b = 8.932 Å, c = 6.566 Å and β = 94.09° (Acta Chemica Scandinavica, 1995; COD 1557897). The relaxed volume is 7.1% smaller. In the measured cell, the relaxed fractional coordinates put every atom but H within 0.12 Å of its measured place, and every H within 0.39 Å. A measured place of H is often rough, above all where it was found with X-rays, which hardly see H and put it too near the atom that it is bonded to."], "notes_on_the_results": {"notes": ["DFT reaches this structure both by itself and after a learned potential has taken the relaxation's first steps. No distortion of lower symmetry was looked for, except any that an order of spins or orbitals brings, so the crystal may be unstable against one.", "Its volume ends 7% smaller than in the measured structure from which it began. The calculation leaves out thermal and zero-point expansion.", "The strongest bonds, judged by their lengths, form separate C₆H₁₀O₅ groups, and the shortest contact between those is H–O at 1.67 Å. Between atoms other than H it is O–O at 2.66 Å.", "Another structure of this formula, a measured one (COD 2207714) in space group C2, made of separate C₆H₁₀O₅ molecules whose atoms are bonded differently, lies 2 meV per atom below the crystal, which counts as a tie, and its volume is about 2% smaller.", "No moments survive from a start with parallel spins.", "The band gap is indirect, from the zone-boundary point k = (0, 0, 0.5) to a point near k = (0.3, 0, 0). The least direct gap lies at the zone-boundary point k = (0, 0, 0.5). Here k is in the reciprocal axes of the conventional cell."]}, "run_times": {"relaxation_and_ground_state": ["The learned potential PET-MAD, first guess at the structure, which DFT may not use (42 atoms): 29 s on 4 vCPUs (Intel Xeon).", "r²SCAN+rVV10 single point, 2 runs (42 atoms, spin-polarised): 22 s (24 k-points) and 31 s (36 k-points) on 16 vCPUs.", "r²SCAN+rVV10 relaxation, 4 runs (42 atoms): from 22 s (24 k-points, 5 steps) to 33 s (24 k-points, 14 steps) on 16 vCPUs (Intel Xeon), summing to 1.7 min.", "r²SCAN+rVV10 single point with band energies, 2 runs (42 atoms, 36 k-points): 14 s (bands at 35 k-points) and 28 s (bands at 90 k-points) on 16 vCPUs (Intel Xeon).", "Together these used 54 vCPU-minutes."]}}